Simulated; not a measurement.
{"formula": "K4Nb6O17", "space_group": "Pnma", "property": "relaxed structure and ground state", "method": {"name": "MS2", "program": "VASP 6.6.1", "in_general": "The crystal is relaxed with density functional theory in VASP, a plane-wave PAW code, using MS2, a meta-GGA functional, with spin. DFT starts from a learned potential's guess (PET-MAD or PET-OMat) where that lies near the starting structure, and from the starting structure too where the guess goes far. A few collinear magnetic orders are tried wherever a moment survives, and the relaxation keeps the starting symmetry unless such an order lowers it. All this is at 0 K, for perfectly ordered crystals, without zero-point energy, spin–orbit coupling, a Hubbard U or long-range dispersion forces. VASP gives the energies, forces and stresses, and our own optimiser moves the atoms and the cell, with the stress corrected for the finite cutoff. In our tests, runs on one structure settled in states up to 0.17 eV per atom apart, and volumes were up to 8% too small."}, "values": {"volume_Å3_per_atom": 15.59, "density_g_per_cm3": 3.89, "formation_energy_eV_per_atom": -2.643, "band_gap_eV": 3.13, "least_direct_gap_eV": 3.13, "magnetic_order": "none"}, "structure": {"cell": {"a": 33.155, "b": 7.832, "c": 6.486}, "sites": [["K", "4c", 0.0185, 0.25, 0.2256], ["K", "4c", 0.0837, 0.25, 0.6647], ["K", "4c", 0.2175, 0.25, 0.3445], ["K", "4c", 0.2814, 0.25, 0.8451], ["Nb", "4c", 0.4048, 0.25, 0.3551], ["Nb", "4c", 0.451, 0.25, 0.8107], ["Nb", "8d", 0.1257, 0.007, 0.2323], ["Nb", "8d", 0.1746, 0.0027, 0.7896], ["O", "4c", 0.0032, 0.25, 0.6314], ["O", "4c", 0.1199, 0.25, 0.2083], ["O", "4c", 0.169, 0.25, 0.7717], ["O", "4c", 0.3424, 0.25, 0.2796], ["O", "4c", 0.3807, 0.25, 0.6926], ["O", "4c", 0.429, 0.25, 0.1024], ["O", "4c", 0.4544, 0.25, 0.5071], ["O", "8d", 0.0679, 0.5113, 0.3026], ["O", "8d", 0.1088, 0.5123, 0.9072], ["O", "8d", 0.1485, 0.0033, 0.4926], ["O", "8d", 0.1792, 0.5025, 0.0881], ["O", "8d", 0.2252, 0.5234, 0.7057]], "relaxed_in": "MS2", "starting_structure": "a measured one from the Crystallography Open Database", "before_relaxation": {"space_group": "Pna2_1", "cell": {"a": 33.21, "b": 6.46, "c": 7.83}, "sites": [["K", "4a", 0.0214, 0.2052, 0], ["K", "4a", 0.0819, 0.6661, 0.0043], ["K", "4a", 0.2177, 0.3547, 0.0033], ["K", "4a", 0.2209, 0.3489, 0.5058], ["Nb", "4a", 0.0499, 0.3198, 0.4928], ["Nb", "4a", 0.0954, 0.8631, 0.4925], ["Nb", "4a", 0.1252, 0.2442, 0.7553], ["Nb", "4a", 0.1272, 0.2325, 0.2395], ["Nb", "4a", 0.1741, 0.7941, 0.2464], ["Nb", "4a", 0.1741, 0.7983, 0.7542], ["O", "4a", 0.004, 0.6252, 0.9784], ["O", "4a", 0.0426, 0.017, 0.5188], ["O", "4a", 0.0683, 0.29, 0.24], ["O", "4a", 0.068, 0.3289, 0.7314], ["O", "4a", 0.0737, 0.6126, 0.4762], ["O", "4a", 0.1026, 0.9271, 0.2657], ["O", "4a", 0.1099, 0.9082, 0.7353], ["O", "4a", 0.1169, 0.2186, 0.9975], ["O", "4a", 0.1209, 0.1888, 0.4943], ["O", "4a", 0.1445, 0.5024, 0.7411], ["O", "4a", 0.1536, 0.4838, 0.2353], ["O", "4a", 0.1561, 0.777, 0.5152], ["O", "4a", 0.1676, 0.7673, 0.0042], ["O", "4a", 0.1783, 0.0952, 0.7489], ["O", "4a", 0.1902, 0.0843, 0.2451], ["O", "4a", 0.2219, 0.7217, 0.7111], ["O", "4a", 0.2279, 0.7214, 0.268]]}}, "measured": ["The calculation began from the structure of COD 1001842 (Gasperin and Bihan, Journal of Solid State Chemistry, 1982, doi:10.1016/0022-4596(82)90251-1)."], "notes_on_the_results": {"notes": ["Relaxed K₄Nb₆O₁₇: space group Pnma, 108 atoms in the primitive cell, 15.59 Å³ per atom, 3.89 g/cm³", "The crystal began in space group Pna2_1 with 108 atoms in the primitive cell, and ended within 0.03 Å of this higher symmetry.", "Neighbours: K1 has 5 O (4 at 2.61 to 2.68 and 1 at 3.17 Å) [1 more O at 3.36 Å]. K2 has 9 O at 2.68 to 3.19 Å [1 more O at 3.72 Å]. K3 has 9 O at 2.75 to 3.20 Å [1 more O at 3.35 Å]. K4 has 8 O at 2.87 to 3.20 Å [2 more O at 3.44 to 3.47 Å]. Nb1 and Nb3 have 6 O at 1.83 to 2.33 Å [NbO₆ octahedron, uneven bonds, angles 76 to 105°]. Nb2 has 6 O (5 at 1.77 to 2.03 and 1 at 2.46 Å) [NbO₆ octahedron, uneven bonds, angles 72 to 109°]. Nb4 has 6 O at 1.78 to 2.32 Å [NbO₆ octahedron, uneven bonds, angles 73 to 103°]. O1 has 1 Nb at 1.77 Å and 2 K at 2.68 Å. O2 and O6 have 2 Nb at 1.83 to 2.03 Å (165 to 175° apart) and 1 K at 3.17 to 3.19 Å. O3 has 2 Nb at 1.95 Å (167° apart) and 2 K at 2.91 and 3.20 Å. O4 has 3 Nb (2 at 2.06 and 1 at 2.13 Å). O5 has 4 Nb (2 at 2.04, 1 at 2.33 and 1 at 2.46 Å, the nearest two 161° apart). O7 has 2 Nb at 1.92 and 1.97 Å (118° apart) and 1 K at 2.61 Å. O8 has 2 Nb at 1.97 Å (113° apart) and 2 K at 2.67 and 3.16 Å. O9 has 3 Nb (1 at 1.94, 1 at 2.19 and 1 at 2.32 Å) and 1 K at 2.72 Å. O10 has 2 Nb at 1.85 and 2.11 Å (179° apart) and 3 K (1 at 3.10, 1 at 3.14 and 1 at 3.20 Å). O11 has 2 Nb at 1.94 and 2.01 Å (113° apart) and 2 K at 2.87 and 2.88 Å. O12 has 1 Nb at 1.78 Å and 4 K at 2.75 to 3.18 Å. The shortest Nb–Nb distance is 3.28 Å, K–K 3.58 Å and K–Nb 3.66 Å.", "DFT ends in this structure both from the starting structure and from a learned potential's guess.", "Formation energy: −2.643 eV per atom, from bcc K (space group Im-3m), bcc Nb (space group Im-3m) and O₂ molecules.", "Magnetism: no moments survive from a start with parallel spins.", "Band gap (MS2): 3.13 eV, direct, at Γ. The valence bands are as high at a point near k = (0, 0, 0.19), to within 0.01 eV. Here k is in the reciprocal axes of the conventional cell."]}, "run_times": {"this_calculation": ["The learned potential PET-MAD, first guess at the structure, which DFT may not use (108 atoms): 39 s on 4 vCPUs (AMD EPYC).", "VASP, MS2 single point, 2 runs (108 atoms, 9 k-points, spin-polarised, light settings): 74 min to 1.8 h each on 16 vCPUs (AMD EPYC).", "The learned potential PET-OMat, finite-difference Hessian to precondition DFT's relaxation, 3 runs (108 atoms): 37 to 53 s each on 4 vCPUs, summing to 2.2 min.", "VASP, MS2 relaxation, 3 runs (108 atoms): from 2.8 h (18 k-points, 3 steps) to 6.1 h (6 k-points, 15 steps) on 32 vCPUs (AMD EPYC), summing to 12 h.", "VASP, MS2 single point with band energies (108 atoms, 12 k-points, bands at 52 k-points): 3.8 h on 32 vCPUs (AMD EPYC).", "Together these used 563 vCPU-hours."]}}